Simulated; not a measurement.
{"series": "Guests put into the same voids of amorphous Ti₃₇Al₂₇C₃₆, in which only the guest changes", "guest": "Sb", "host": "amorphous Ti₃₇Al₂₇C₃₆", "what": "One extra Sb atom, put in turn into each cell's roomiest void and the roomiest that lies 4.5 Å or more from that, and the lowest way that was found out of the place in which it comes to rest. That can be the site of a host atom, which it has pushed away. These are single hops, often uphill or with neighbours moving too, and not a path across the film.", "method": "Plane-wave PAW DFT in our DFT code, in neutral cells at the host's own lattice, with a Gaussian smearing of 0.1 eV and no vibrational terms. r²SCAN relaxed the atoms to about 0.025 eV/Å, and ran climbing-image elastic bands to 0.06, at the one k-point (¼, ¼, ¼) and without the program's default test that a top has only one unstable direction. Its energies are single points with a search for lower electronic states, on a shifted 2×2×2 mesh, with a smooth cutoff centred on 510 eV, and are extrapolated to no smearing. PBEsol and RPBE have the same structures, scaled to the host's volume in that functional, with no relaxation or search of their own, so a very low barrier can come out negative. They start from r²SCAN's state, or for a foreign guest from V to Ni afresh, with a moment on it.", "search": "The learned potential PET-MAD-S 1.6 let the guest fall, up to six times, to any lower state that it found within 2 Å or behind a barrier under 0.3 eV. It then pulled it in up to 16 directions until it rested in a well 2 Å or more away, and relaxed up to six of those paths. r²SCAN ran up to four of the lowest. From r²SCAN's start, another learned potential then made bands to up to 32 points around the guest, and r²SCAN ran up to three of the lowest. Where r²SCAN met a lower start, both searches proposed again from there, for up to six rounds in all. r²SCAN's lowest band from the last start that moves the guest 1.8 Å or more is given, with any that ends in a well preferred.", "definitions": "The solution energy is the cell's with the guest, less the host's and that of an atom of the guest's element. Where the host relaxed to a lower state once the guest was taken out, that state is the reference (host_settled_by_eV). The barrier is the path's top over its start, and the top over the element is the sum of those two. Any settling of the glass along the path counts in its top and end. Where the guest's resting place includes the chief moves of a still lower state, which the same cell reached once a guest was taken out in another run, that one is the reference (host_settled_in_another_run_by_eV). An element's reference is its crystal, relaxed in each functional: rhombohedral Sb. A rate is (kT/h) exp(−barrier/kT), with that prefactor assumed, for a guest that is already at the start. It ignores the hop back, and so is no rate of diffusion. Neighbours lie within 0.45 Å of the sum of the two covalent radii. Charges and volumes are Bader's, and are null where the program warned of unstable basins at or beside the guest, and for Be, whose charges proved erratic. Moments are Hirshfeld's, and in a host that is otherwise no magnet a small one on the cell alone may be an artefact. atoms_near lists those within 3.6 Å of the guest, by their x, y and z from it in Å. band is at the one k-point, and gives each image's distance of the guest from its start in Å, and its energy in eV. Of the other bands, an unfinished one was usually stopped as too high, so its top is no saddle, and one to no well ends under 0.05 eV below its top. band's_warnings are the program's own codes. estimated_change_at_a_relaxed_volume_eV comes from the pressures and the bulk modulus, and isn't included in any value.", "lab_check": "This missed its check. It rests on three loose measurements of Cu's activation energy, with a mark of 25% on average. The last probably includes the energy of solution, and our mean top over the element is 58% under it. We found no value that we could use for amorphous Ta–N, Ta–Si–N, Ti–Si–N, W–N or a carbide. In 32 scored cases in metallic glasses the same barrier was on average 53% off, and too low in all. So these single hops' barriers and rates shouldn't be taken for those of long-range diffusion. No solution energy was checked.", "known_errors": "Sites differ, so in nitrides and carbides a case's mean solution energy has a standard error of about 0.24 eV (34% of its typical size), and its mean barrier one of 0.23 eV (18%). In other hosts those are 0.16 eV (26%) and 0.18 eV (16%). A missed path leaves a barrier too high, and a missed site leaves a solution energy too high and usually its barrier too low. A settling of the glass that no run exposed counts as binding, and leaves a solution energy too low. The later rounds of the search lowered the first round's top by over 0.1 eV in 161 of 791 voids. In 5% of hops the motion across the top is chiefly the host's, so the barrier of the guest's own step may differ. In 15 cases, a search twice as hard from another seed moved 90 solution energies by a mean of 0.24 eV (31% of their mean size): 22 down and 14 up by over 0.1 eV, and at worst by 2.0. It moved 88 barriers by a mean of 0.29 eV (22% of their mean size): 22 down and 24 up by over 0.1 eV, and at worst by 2.5. It moved those 15 cases' mean barriers by a mean of 0.16 eV (12% of their mean size). Going from the one k-point to the mesh moved 1309 barriers of voids and vacancies by a mean of 0.05 eV (5% of their mean size), and a 3×3×3 mesh then moved 16 voids' barriers by a mean of 0.02 eV (1% of their mean size). VASP's r²SCAN, on the same structures, differed from 23 barriers by a mean of 0.005 eV (0.5% of their mean size). The test of a top's order left 13 voids' barriers unchanged, 12 of them in metallic glasses. Three more, in trial cells of nitrides, gave no comparison, as the repeat found a lower start. No larger cell was tried.", "the_host": {"cells": "3 periodic cells with no surface, chosen from four or five for a low energy and no strong Bragg peak, though so small a cell can be partly ordered or demixed. Learned potentials quenched them from the melt (NEP89, under 1 GPa, at about 8 and 10 K/ps; PET-MAD-S 1.6 at about 200 K/ps). The learned PET-MAD-S 1.6 annealed each briefly and kept whichever of 550 or more local disturbances, swaps of unlike atoms among them, lowered it, and r²SCAN relaxed it to about zero stress. Such a glass can still settle further, and a deposited film can be more porous, less pure or crystalline.", "atoms_in_a_cell": {"Al": 30, "C": 40, "Ti": 40}, "in_r²SCAN_without_spin": {"density_g_cm3": 3.9, "one_cell's_rough_bulk_modulus_GPa": 140, "states_at_the_Fermi_level_per_eV_and_atom": 0.38}}, "over_the_voids": {"solution_energy_eV": {"count": 6, "mean": {"r²SCAN": 1.12, "PBEsol": 0.91, "RPBE": 1.14}, "r²SCAN's_range": [-0.21, 2.07], "r²SCAN's_standard_error": 0.34, "methods'_agreement_beyond_0.05_eV": {"on_each_member's_sign": {"agree": 6, "disagree": 0}, "on_each_pair's_order": {"agree": 14, "disagree": 0, "too_close_to_tell": 1}}}, "barrier_eV": {"count": 6, "mean": {"r²SCAN": 1.82, "PBEsol": 1.8, "RPBE": 1.66}, "r²SCAN's_range": [1.08, 2.27], "r²SCAN's_standard_error": 0.16, "methods'_agreement_beyond_0.05_eV": {"on_each_member's_sign": {"agree": 6, "disagree": 0}, "on_each_pair's_order": {"agree": 14, "disagree": 1}}}, "top_over_the_element_eV": {"count": 6, "mean": {"r²SCAN": 2.93, "PBEsol": 2.71, "RPBE": 2.81}, "r²SCAN's_range": [1.71, 4.09], "r²SCAN's_standard_error": 0.35, "methods'_agreement_beyond_0.05_eV": {"on_each_member's_sign": {"agree": 6, "disagree": 0}, "on_each_pair's_order": {"agree": 14, "disagree": 0, "too_close_to_tell": 1}}}}, "voids": [{"cell": 1, "doubts": ["Some of these results are doubtful; see the notes after them."], "solution_energy_eV": {"r²SCAN": -0.21, "PBEsol": -0.54, "RPBE": -0.08}, "barrier_eV": {"r²SCAN": 1.92, "PBEsol": 2.04, "RPBE": 1.84}, "top_over_the_element_eV": {"r²SCAN": 1.71, "PBEsol": 1.49, "RPBE": 1.76}, "end_over_start_eV": {"r²SCAN": 0.1, "PBEsol": 0.16, "RPBE": 0.12}, "log10_of_the_hop's_rate_per_s": {"100 °C": {"r²SCAN": -13.1, "PBEsol": -14.6, "RPBE": -11.9, "spread": 2.7}, "400 °C": {"r²SCAN": -1.2, "PBEsol": -2.1, "RPBE": -0.6, "spread": 1.5}}, "in_r²SCAN": {"start's_distance_from_the_void_Å": 1.8, "at_the_start": {"neighbours": {"Al": {"count": 3, "shortest_Å": 2.66, "mean_Å": 2.77}, "Ti": {"count": 5, "shortest_Å": 2.75, "mean_Å": 2.83}}, "charge_e": null, "moment_μB": 0.0, "atoms_near": "Al 2.63 0.43 -0.05; Al -2.68 0.40 -0.17; Ti -0.88 2.60 -0.11; Ti -1.24 0.02 -2.47; Ti 1.58 -1.39 1.83; C 2.34 -1.67 -0.14; Ti 0.63 -2.39 -1.55; Al -0.83 -2.42 1.42; Ti 1.03 2.05 -1.87; C -0.15 2.60 2.28; C -1.24 2.35 -2.30; Al -2.61 0.08 2.36; Al -2.55 -2.17 -1.11; C 2.85 0.29 2.08"}, "host_atoms_displaced_over_1_Å_at_the_start": {"Al": 2}, "rise_in_the_cell's_pressure_on_insertion_GPa": 1.68, "estimated_change_at_a_relaxed_volume_eV": {"solution_energy": -0.08, "barrier": -0.08}, "at_the_top": {"neighbours": {"Al": {"count": 3, "shortest_Å": 2.46, "mean_Å": 2.64}, "Ti": {"count": 5, "shortest_Å": 2.62, "mean_Å": 2.79}}, "charge_e": null, "moment_μB": 0.0, "atoms_near": "Al -0.98 -0.29 2.24; Al 2.51 0.46 0.33; Ti -1.54 0.05 -2.12; C 2.11 -1.68 0.24; Ti 0.78 2.10 -1.56; Ti 0.37 -2.44 -1.25; Ti -1.11 2.58 0.27; Al -2.84 0.26 0.40; Ti 1.41 -1.44 2.19; Al 1.41 -0.02 -2.92; C -1.51 2.37 -1.96; C -1.41 -2.13 -2.36; C 2.61 0.30 2.42"}, "moving_most_across_the_top": "Al, 2.5 Å from the guest", "at_the_end": {"neighbours": {"Al": {"count": 3, "shortest_Å": 2.72, "mean_Å": 2.8}, "Ti": {"count": 5, "shortest_Å": 2.69, "mean_Å": 2.86}}, "charge_e": -1.6, "volume_Å³": 30.3, "moment_μB": 0.0}, "jump_Å": 2.51, "neighbours_left_behind": 5, "other_atoms_that_moved_over_1_Å": ["Al 3.1"], "band": [[0.0, 0.0], [0.2, 0.48], [0.3, 1.12], [0.5, 1.88], [0.4, 1.23], [0.3, 1.39], [0.6, 1.6], [1.6, 1.04], [2.0, 0.78], [2.2, 0.39], [2.5, 0.07]], "other_bands'_tops_eV": ["2.95", "2.99", "2.44 (unfinished)", "2.88 (unfinished)", "3.32 (unfinished)"], "proposed_paths_that_gave_no_band": 1, "moved_with_spin": false, "rise_in_the_cell's_pressure_from_start_to_top_GPa": 0.69}, "notes_on_the_results": {"doubts": ["The motion across the top is chiefly that of other atoms, so the barrier of the hopping atom's own step may differ."]}}, {"cell": 1, "took_the_site_of_a_host_atom": "C", "solution_energy_eV": {"r²SCAN": 1.81, "PBEsol": 1.73, "RPBE": 1.75}, "barrier_eV": {"r²SCAN": 1.73, "PBEsol": 1.68, "RPBE": 1.55}, "top_over_the_element_eV": {"r²SCAN": 3.54, "PBEsol": 3.41, "RPBE": 3.3}, "end_over_start_eV": {"r²SCAN": 1.13, "PBEsol": 1.01, "RPBE": 1.0}, "log10_of_the_hop's_rate_per_s": {"100 °C": {"r²SCAN": -10.4, "PBEsol": -9.8, "RPBE": -8.1, "spread": 2.3}, "400 °C": {"r²SCAN": 0.2, "PBEsol": 0.6, "RPBE": 1.5, "spread": 1.3}}, "host_settled_in_another_run_by_eV": {"r²SCAN": 0.41}, "in_r²SCAN": {"start's_distance_from_the_void_Å": 2.0, "at_the_start": {"neighbours": {"Al": {"count": 3, "shortest_Å": 2.56, "mean_Å": 2.73}, "Ti": {"count": 5, "shortest_Å": 2.65, "mean_Å": 2.86}}, "charge_e": null, "moment_μB": 0.0, "atoms_near": "Al 2.05 0.19 -1.52; Al 0.74 -2.47 0.07; Ti -2.40 -0.02 -1.12; Ti -1.22 1.86 1.54; Ti 1.94 1.75 1.04; Ti 0.33 -0.90 2.76; Al -0.17 1.16 -2.81; C -1.56 -1.48 2.18; C -2.95 1.09 0.52; Ti -0.26 -1.93 -2.58; C 0.14 3.19 0.84; C 2.56 -0.15 2.12; C 1.09 -0.40 -3.13; C -2.12 1.52 -2.34; Al -2.68 -2.26 0.73"}, "host_atoms_displaced_over_1_Å_at_the_start": {"C": 3}, "rise_in_the_cell's_pressure_on_insertion_GPa": 3.34, "estimated_change_at_a_relaxed_volume_eV": {"solution_energy": -0.17, "barrier": -0.1}, "at_the_top": {"neighbours": {"Al": {"count": 3, "shortest_Å": 2.64, "mean_Å": 2.76}, "Ti": {"count": 4, "shortest_Å": 2.65, "mean_Å": 2.74}}, "charge_e": -1.38, "volume_Å³": 29.6, "moment_μB": 0.0, "atoms_near": "Al 1.01 -1.00 -2.22; Ti 1.76 1.57 1.20; Ti -2.48 -0.30 -0.93; Ti -1.44 1.64 1.55; Al 0.30 -2.68 -0.16; Al -0.34 1.10 -2.69; Ti 0.13 -1.10 2.75; C -0.05 2.97 0.93; C 2.34 -0.41 2.12; C 2.79 -0.69 -1.47; C -1.73 -1.73 2.11; C -3.20 0.81 0.55; C -2.33 1.22 -2.26"}, "moving_most_across_the_top": "C, 3.2 Å from the guest", "at_the_end": {"neighbours": {"Al": {"count": 4, "shortest_Å": 2.85, "mean_Å": 2.9}, "C": {"count": 1, "shortest_Å": 2.19, "mean_Å": 2.19}, "Ti": {"count": 4, "shortest_Å": 2.57, "mean_Å": 2.76}}, "charge_e": null, "moment_μB": 0.0, "cell's_moment_μB": 0.5}, "jump_Å": 2.9, "neighbours_left_behind": 5, "other_atoms_that_moved_over_1_Å": ["C 2.5", "Al 1.6", "C 1.6", "C 1.2", "Ti 1.1"], "band": [[0.0, 0.0], [0.1, 0.55], [0.1, 1.69], [0.4, 1.84], [0.8, 1.67], [1.7, 1.81], [2.9, 1.25]], "other_bands'_tops_eV": ["1.98", "2.31", "2.43", "2.94 (unfinished)", "3.25 (unfinished)"], "moved_with_spin": false, "rise_in_the_cell's_pressure_from_start_to_top_GPa": 0.58}}, {"cell": 2, "solution_energy_eV": {"r²SCAN": 0.56, "PBEsol": 0.42, "RPBE": 0.66}, "barrier_eV": {"r²SCAN": 2.27, "PBEsol": 2.27, "RPBE": 2.12}, "top_over_the_element_eV": {"r²SCAN": 2.84, "PBEsol": 2.69, "RPBE": 2.78}, "end_over_start_eV": {"r²SCAN": 0.06, "PBEsol": 0.07, "RPBE": 0.03}, "log10_of_the_hop's_rate_per_s": {"100 °C": {"r²SCAN": -17.8, "PBEsol": -17.7, "RPBE": -15.8, "spread": 2.0}, "400 °C": {"r²SCAN": -3.9, "PBEsol": -3.8, "RPBE": -2.7, "spread": 1.2}}, "in_r²SCAN": {"start's_distance_from_the_void_Å": 1.5, "at_the_start": {"neighbours": {"Al": {"count": 5, "shortest_Å": 2.74, "mean_Å": 2.82}, "Ti": {"count": 3, "shortest_Å": 2.78, "mean_Å": 3.06}}, "charge_e": null, "moment_μB": 0.0, "atoms_near": "Al 2.36 -1.24 -0.65; Al -2.64 -0.42 -0.63; Ti 1.65 1.85 1.25; Al 0.33 -2.72 0.50; Al -1.13 1.93 1.78; Al -1.12 0.65 -2.69; Ti 1.42 1.48 -2.19; Al -2.24 2.39 -0.74; Ti 2.21 -1.46 2.14; C 1.93 2.83 -0.60; Al -2.66 -0.02 2.37; C 3.11 0.40 -1.76"}, "host_atoms_displaced_over_1_Å_at_the_start": {"Al": 3}, "rise_in_the_cell's_pressure_on_insertion_GPa": 2.09, "estimated_change_at_a_relaxed_volume_eV": {"solution_energy": -0.15, "barrier": -0.18}, "at_the_top": {"neighbours": {"Al": {"count": 4, "shortest_Å": 2.55, "mean_Å": 2.69}, "Ti": {"count": 2, "shortest_Å": 2.84, "mean_Å": 3.05}}, "charge_e": null, "moment_μB": 0.0, "atoms_near": "Al -0.37 -0.58 2.46; Al 1.76 1.57 1.14; Al -0.55 -1.05 -2.34; Ti 2.06 0.73 -1.82; Al -2.54 -1.36 0.72; Al -0.55 -3.05 -0.39; Al -2.66 0.29 -1.64; Al -1.58 2.53 -1.25; Ti 2.28 -2.32 -0.04; C 3.26 -0.53 -0.80; Al -3.00 1.48 0.82; C 2.59 2.33 -0.48"}, "moving_most_across_the_top": "the guest", "at_the_end": {"neighbours": {"Al": {"count": 3, "shortest_Å": 2.81, "mean_Å": 2.87}, "Ti": {"count": 3, "shortest_Å": 2.78, "mean_Å": 2.88}}, "charge_e": null, "moment_μB": 0.0}, "jump_Å": 2.54, "neighbours_left_behind": 6, "other_atoms_that_moved_over_1_Å": ["Al 3.3"], "band": [[0.0, 0.0], [0.2, 0.29], [0.9, 1.33], [1.4, 1.64], [2.0, 2.08], [2.4, 2.25], [2.8, 1.9], [2.8, 0.97], [2.7, 0.43], [2.7, 0.3], [2.5, 0.0]], "other_bands'_tops_eV": ["2.30", "2.34"], "moved_with_spin": false, "rise_in_the_cell's_pressure_from_start_to_top_GPa": 1.05}}, {"cell": 2, "doubts": ["Some of these results are doubtful; see the notes after them."], "solution_energy_eV": {"r²SCAN": 1.26, "PBEsol": 1.18, "RPBE": 1.35}, "barrier_eV": {"r²SCAN": 1.08, "PBEsol": 1.1, "RPBE": 0.98}, "top_over_the_element_eV": {"r²SCAN": 2.35, "PBEsol": 2.28, "RPBE": 2.33}, "end_over_start_eV": {"r²SCAN": 0.22, "PBEsol": 0.04, "RPBE": 0.21}, "log10_of_the_hop's_rate_per_s": {"100 °C": {"r²SCAN": -1.8, "PBEsol": -2.0, "RPBE": -0.3, "spread": 1.7}, "400 °C": {"r²SCAN": 5.0, "PBEsol": 4.9, "RPBE": 5.8, "spread": 0.9}}, "in_r²SCAN": {"start's_distance_from_the_void_Å": 1.4, "at_the_start": {"neighbours": {"Al": {"count": 4, "shortest_Å": 2.67, "mean_Å": 2.81}, "Ti": {"count": 4, "shortest_Å": 2.67, "mean_Å": 2.9}}, "charge_e": null, "moment_μB": 0.0, "atoms_near": "Al -0.01 0.95 -2.49; Ti -2.46 0.22 1.02; Al 2.42 -0.34 -1.25; Ti -0.40 -1.98 1.94; Al 1.56 2.30 -0.73; C -0.25 -2.93 0.12; Al 2.17 -0.27 2.01; Ti 0.17 -2.00 -2.22; Ti -2.36 -0.39 -2.05; C -1.97 2.38 0.96; Al 0.06 0.60 3.21; C -1.77 1.84 -2.39; C 1.69 -2.14 2.31"}, "host_atoms_displaced_over_1_Å_at_the_start": {"Al": 2}, "rise_in_the_cell's_pressure_on_insertion_GPa": 2.1, "estimated_change_at_a_relaxed_volume_eV": {"solution_energy": -0.15, "barrier": -0.07}, "at_the_top": {"neighbours": {"Al": {"count": 3, "shortest_Å": 2.59, "mean_Å": 2.76}, "Ti": {"count": 5, "shortest_Å": 2.78, "mean_Å": 3.06}}, "charge_e": null, "moment_μB": 0.0, "atoms_near": "Al -0.30 1.01 -2.37; Ti -0.63 -1.93 1.90; Ti -2.58 0.31 0.99; Al 1.22 2.46 -0.70; Al 1.95 -0.19 2.08; C -0.51 -2.89 0.08; Ti -0.08 -1.93 -2.21; Al -0.20 0.65 3.22; Ti -2.66 -0.34 -2.04; C -2.21 2.43 0.92; C 1.45 -2.08 2.29; Ti 1.64 -2.98 0.41; Al 2.86 0.74 -1.84"}, "moving_most_across_the_top": "Al, 3.5 Å from the guest", "at_the_end": {"neighbours": {"Al": {"count": 5, "shortest_Å": 2.81, "mean_Å": 2.94}, "Ti": {"count": 3, "shortest_Å": 2.8, "mean_Å": 2.88}}, "charge_e": null, "moment_μB": 0.0}, "jump_Å": 2.31, "neighbours_left_behind": 3, "other_atoms_that_moved_over_1_Å": ["Al 2.7", "Al 2.2", "Al 1.7"], "band": [[0.0, 0.0], [0.1, 0.41], [0.1, 0.51], [0.1, 0.81], [0.2, 1.15], [0.4, 0.97], [1.1, 0.7], [1.9, 0.59], [2.4, 0.36], [2.3, 0.23]], "other_bands'_tops_eV": ["1.73 (unfinished)", "1.83 (unfinished)", "2.01 (unfinished)", "2.02 (unfinished)", "2.02 (unfinished)", "2.33 (unfinished)"], "moved_with_spin": false, "rise_in_the_cell's_pressure_from_start_to_top_GPa": 0.46}, "notes_on_the_results": {"doubts": ["The motion across the top is chiefly that of other atoms, so the barrier of the hopping atom's own step may differ."]}}, {"cell": 3, "solution_energy_eV": {"r²SCAN": 1.2, "PBEsol": 0.96, "RPBE": 1.22}, "barrier_eV": {"r²SCAN": 1.87, "PBEsol": 1.76, "RPBE": 1.62}, "top_over_the_element_eV": {"r²SCAN": 3.07, "PBEsol": 2.72, "RPBE": 2.84}, "end_over_start_eV": {"r²SCAN": 1.44, "PBEsol": 1.41, "RPBE": 1.22}, "log10_of_the_hop's_rate_per_s": {"100 °C": {"r²SCAN": -12.3, "PBEsol": -10.8, "RPBE": -9.0, "spread": 3.3}, "400 °C": {"r²SCAN": -0.8, "PBEsol": 0.0, "RPBE": 1.0, "spread": 1.8}}, "in_r²SCAN": {"start's_distance_from_the_void_Å": 1.3, "at_the_start": {"neighbours": {"Al": {"count": 4, "shortest_Å": 2.59, "mean_Å": 2.75}, "Ti": {"count": 3, "shortest_Å": 2.82, "mean_Å": 3.03}}, "charge_e": null, "moment_μB": 0.0, "atoms_near": "Al 2.59 -0.07 0.14; Al -1.73 -0.53 -1.95; Al -0.63 -1.48 2.20; Ti -2.54 0.41 1.17; Ti -0.74 2.77 -0.27; C 0.89 2.59 1.14; Al 0.30 -3.01 -0.01; Al 2.04 -1.59 -1.89; C 0.99 -0.39 -3.06; Al -2.55 -2.20 0.26; Ti -0.23 1.75 2.89; C -3.26 -0.60 -0.68; C -1.60 0.13 3.05"}, "host_atoms_displaced_over_1_Å_at_the_start": {"C": 2}, "rise_in_the_cell's_pressure_on_insertion_GPa": 1.81, "estimated_change_at_a_relaxed_volume_eV": {"solution_energy": -0.1, "barrier": -0.06}, "at_the_top": {"neighbours": {"Al": {"count": 8, "shortest_Å": 2.67, "mean_Å": 2.87}, "Ti": {"count": 1, "shortest_Å": 2.96, "mean_Å": 2.96}}, "charge_e": null, "moment_μB": 0.0, "atoms_near": "Al -0.35 1.12 2.39; Al -2.62 0.28 0.44; C 1.63 -1.36 -1.71; Al 2.57 1.05 0.75; Al 0.58 2.87 0.19; Al 2.21 0.81 -1.75; Al 1.61 -1.19 2.15; Al -1.44 1.96 -1.69; Ti -1.48 -1.49 -2.09; Al -1.90 -2.19 0.69; C 0.58 -1.40 -2.72; Al 0.55 -3.19 0.79; C -1.92 0.38 -2.97"}, "moving_most_across_the_top": "Al, 2.9 Å from the guest", "at_the_end": {"neighbours": {"Al": {"count": 5, "shortest_Å": 2.76, "mean_Å": 2.93}, "Ti": {"count": 3, "shortest_Å": 2.76, "mean_Å": 2.97}}, "charge_e": null, "moment_μB": 0.0}, "jump_Å": 3.04, "neighbours_left_behind": 6, "other_atoms_that_moved_over_1_Å": ["Al 2.5", "Al 2.5", "C 1.2"], "band": [[0.0, 0.0], [0.5, 0.03], [0.6, 0.88], [1.0, 1.43], [1.4, 1.04], [1.8, 1.11], [1.9, 1.63], [2.5, 1.95], [2.8, 1.69], [2.9, 1.49], [3.0, 1.42]], "other_bands'_tops_eV": ["2.14", "2.21 (unfinished)", "2.59 (unfinished)", "2.61 (unfinished)"], "moved_with_spin": false, "rise_in_the_cell's_pressure_from_start_to_top_GPa": 0.5}}, {"cell": 3, "took_the_site_of_a_host_atom": "Al", "solution_energy_eV": {"r²SCAN": 2.07, "PBEsol": 1.71, "RPBE": 1.97}, "barrier_eV": {"r²SCAN": 2.02, "PBEsol": 1.94, "RPBE": 1.87}, "top_over_the_element_eV": {"r²SCAN": 4.09, "PBEsol": 3.65, "RPBE": 3.84}, "end_over_start_eV": {"r²SCAN": 1.87, "PBEsol": 1.77, "RPBE": 1.73}, "log10_of_the_hop's_rate_per_s": {"100 °C": {"r²SCAN": -14.4, "PBEsol": -13.4, "RPBE": -12.4, "spread": 2.0}, "400 °C": {"r²SCAN": -2.0, "PBEsol": -1.4, "RPBE": -0.9, "spread": 1.1}}, "in_r²SCAN": {"start's_distance_from_the_void_Å": 3.4, "at_the_start": {"neighbours": {"Al": {"count": 5, "shortest_Å": 2.88, "mean_Å": 2.94}, "Ti": {"count": 5, "shortest_Å": 2.76, "mean_Å": 2.86}}, "charge_e": null, "moment_μB": 0.0, "atoms_near": "Ti 0.77 -1.37 -2.27; Ti -0.34 1.67 2.23; Ti -2.16 -0.63 1.71; Al -1.34 1.58 -2.00; Ti -2.27 -1.02 -1.48; Al -0.01 -2.89 -0.21; Al 2.33 1.60 0.72; Al 2.48 -1.61 -0.22; Ti 1.54 -0.64 2.48; Al -0.48 3.01 -0.03; C -0.74 -0.30 3.16; Al -3.02 1.33 -0.02; Al 2.63 0.81 -1.90; C -0.98 -2.57 -2.07; C -2.45 1.50 1.92"}, "host_atoms_displaced_over_1_Å_at_the_start": {"Al": 2}, "rise_in_the_cell's_pressure_on_insertion_GPa": 1.98, "estimated_change_at_a_relaxed_volume_eV": {"solution_energy": -0.12, "barrier": -0.17}, "at_the_top": {"neighbours": {"Al": {"count": 3, "shortest_Å": 2.43, "mean_Å": 2.65}, "C": {"count": 2, "shortest_Å": 2.49, "mean_Å": 2.53}, "Ti": {"count": 4, "shortest_Å": 2.61, "mean_Å": 2.7}}, "charge_e": null, "moment_μB": 0.0, "atoms_near": "Al 1.71 -0.69 -1.57; C -2.05 0.34 -1.37; Al 0.90 0.03 2.34; C -1.22 0.03 2.26; Ti -0.77 2.06 1.41; Ti -0.86 -1.49 -2.04; Ti -1.51 -1.89 1.29; Ti -0.63 1.49 -2.29; Al 0.99 -2.83 -0.24; C 0.55 -0.07 -3.06; Al 1.58 2.67 -0.84; Al -3.19 -0.93 -0.47; Ti 2.97 -1.26 1.32; Al -2.94 1.88 -0.43; C 0.81 2.23 2.62"}, "moving_most_across_the_top": "the guest", "at_the_end": {"neighbours": {"Al": {"count": 3, "shortest_Å": 2.54, "mean_Å": 2.7}, "C": {"count": 2, "shortest_Å": 2.21, "mean_Å": 2.34}, "Ti": {"count": 4, "shortest_Å": 2.56, "mean_Å": 2.64}}, "charge_e": null, "moment_μB": 0.0}, "jump_Å": 3.17, "neighbours_left_behind": 7, "other_atoms_that_moved_over_1_Å": ["Al 2.8", "Al 1.3"], "band": [[0.0, 0.0], [0.1, 0.14], [0.1, 0.03], [0.1, 0.27], [0.6, 0.73], [1.0, 0.85], [1.5, 1.09], [1.9, 1.22], [2.4, 1.76], [3.0, 2.1], [3.2, 2.0]], "other_bands'_tops_eV": ["2.36", "2.39", "2.49 (unfinished)", "2.88 (unfinished)", "3.16 (unfinished)"], "moved_with_spin": false, "rise_in_the_cell's_pressure_from_start_to_top_GPa": 1.12}}], "run_times": ["a search for paths on the learned potential PET-MAD-S 1.6 (111 atoms): 5,048 s on 16 vCPUs (AMD EPYC).", "r²SCAN relaxations and elastic bands in our DFT code, for a guest in a void, 13 runs (111 atoms): 25 to 108 s each on one H100.", "searches for saddles and their ends with a learned potential, and not DFT, 6 runs (111 atoms): 24 to 86 s each on one shared H100.", "searches for lower electronic states, and single points in r²SCAN, PBEsol and RPBE, in our DFT code, 6 runs (111 atoms): 66 to 86 s each on one H100.", "a search for paths on the learned potential PET-MAD-S 1.6 (111 atoms): 2,058 s on 4 vCPUs (AMD EPYC).", "r²SCAN relaxation of an element's crystal in our DFT code (2 atoms): 18 s on 8 vCPUs (AMD EPYC).", "PBEsol relaxation of an element's crystal in our DFT code (2 atoms): 12 s on 8 vCPUs (AMD EPYC).", "RPBE relaxation of an element's crystal in our DFT code (2 atoms): 16 s on 8 vCPUs (AMD EPYC).", "searches for lower electronic states, and single points in r²SCAN, PBEsol and RPBE, in our DFT code, 3 runs (110 atoms): 23 to 27 s each on one H200."]}